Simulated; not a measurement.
{"formula": "YNiF5", "space_group": "C2/c", "property": "electric field gradients and quadrupole couplings", "method": {"name": "r²SCAN+U (U = 2.4 eV on Ni)", "program": "our DFT code", "known_error": "In our tests on 74 crystals, none a known magnet or with a U, 83 quadrupole couplings lay typically 10% from the measured ones, but small ones can be far off, and in four salts with nearly degenerate d orbitals Fe's Mössbauer splittings were mostly 1.6 to 3 times too large."}, "notes": ["The gradients are for atoms at rest. Vzz is the tensor's principal value of largest size. A coupling is the size of eQVzz/h, for the isotope's tabulated quadrupole moment Q (Stone, IAEA, INDC(NDS)-0833, 2021). A site's number counts its element's sites in the structure's order.", "The gradient at Ni is less sure than the known error says. In our repeats of gradients over 0.3 × 10²¹ V/m² that passed our other checks, our DFT code's and VASP's sizes differed by over a quarter at 17 of 48 sites of Ni and 12 of 44 of Ir, against 4% of all others.", "The gradients are those of the magnetic state, whose order, uneven filling of the orbitals or slight distortion can give a site a gradient or an asymmetry that the structure's symmetry forbids. Where it makes a site's atoms differ, the largest is given. An NQR line leaves out the hyperfine field of that order, which would split it.", "The remaining notes are on the crystal's structure and ground state.", "In our tests on five chlorides and bromides, the gap in r²SCAN with a U was up to 1.5 eV too narrow. We have tested no fluoride, whose gap may be several eV too narrow.", "r²SCAN+U can choose the wrong magnetic order, or give one to a crystal that really has none."], "caution": "Some of these results are doubtful; see the notes after them.", "values": {"sites": {"Y": {"Vzz_1e21_V_per_m2": -7.57, "asymmetry": 0.21}, "Ni": {"Vzz_1e21_V_per_m2": -4.03, "asymmetry": 0.78, "Vzz_axis": "towards a neighbouring F", "isotope": "61Ni", "quadrupole_coupling_size_MHz": 15.8, "highest_NQR_line_MHz": 8.67}, "F1": {"Vzz_1e21_V_per_m2": -7.1, "asymmetry": 0.81}, "F2": {"Vzz_1e21_V_per_m2": -5.2, "asymmetry": 0.71}, "F3": {"Vzz_1e21_V_per_m2": 7.41, "asymmetry": 0.04}}}, "structure": {"cell": {"a": 8.955, "b": 6.537, "c": 7.511, "beta": 114.64}, "sites": [["Y", "4e", 0, 0.4449, 0.25], ["Ni", "4a", 0, 0, 0], ["F", "4e", 0, 0.1017, 0.25], ["F", "8f", 0.0104, 0.3099, 0.9655], ["F", "8f", 0.2398, 0.026, 0.6242]], "relaxed_in": "r²SCAN+U (U = 2.4 eV on Ni)", "starting_structure": "a calculated one from the Alexandria database"}, "ground_state": {"method": "r²SCAN+U", "program": "our DFT code", "energy_above_hull_meV_per_atom": 69, "magnetic_order": "antiferromagnetic"}, "notes_on_the_results": {"notes": ["By Löwdin's projections, Ni's d orbitals hold 8.18 electrons, and dxy + dx²−y² − (dxz + dyz)/2 − dz² is −0.02, with z along the axis of Vzz. These counts move charge from anions to cations, so they compare only between sites with like neighbours, and to about 0.03 electron. A positive imbalance makes Vzz more positive, but uneven p orbitals, which aren't counted, often outweigh it.", "Where the asymmetry is near 1, Vzz's sign and axis say little."]}, "run_times": {"this_property": ["Our DFT code, r²SCAN+U single point with electric field gradients (14 atoms, 243 k-points, spin-polarised): 50 s on 16 vCPUs (AMD EPYC).", "Our DFT code, r²SCAN+U single point (14 atoms, 243 k-points, spin-polarised): 64 s on 16 vCPUs (AMD EPYC).", "Together these used 30 vCPU-minutes."]}}